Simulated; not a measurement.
{"property": "hyperfine couplings of a paramagnetic defect, as ESR and ENDOR would see them", "host": "hexagonal La₂O₃", "formula": "La2O3", "defect": "Y on a site of La next to an interstitial H", "symbol": "Y_La–H_i", "charge": 0, "spin_S": "1/2", "method": "Every coupling is calculated by DFT, and not measured, in the plane-wave PAW program VASP 6.6.1 (a patched build), with the tensors as in Szász, Hornos, Marsman and Gali (Phys. Rev. B 88, 075202). Each is under its method's name: the screened hybrid HSE06; DD-PBE0, an unscreened hybrid with a share of 1/ε∞ = 0.225 of exact exchange (with ε∞ from r²SCAN in our DFT code); the meta-GGA r²SCAN; or the GGA PBEsol. With less exact exchange a trapped carrier tends to spread further. The cell has 120 sites, on r²SCAN's lattice from our DFT code, with the Γ point alone, a cutoff of 400 eV and the PAW files H, La_GW, O and Y_sv. The starting structure and the spin came from an earlier search over sites, shapes and spins, in r²SCAN and HSE06 in our DFT code. Further HSE06 relaxations in that program led to a lower state, which is the one used here. HSE06 relaxed it at that spin, aiming at forces under 0.05 eV/Å. Each method was then made self-consistent at that one structure and spin, from HSE06's orbitals. The contact term includes VASP's perturbative term for the core's polarisation at O, which VASP finds with a GGA's potential in every method. It leaves out the frozen core's polarisation at La and Y. No quadrupole coupling is given for La, as the field gradient there depends too much on the PAW file or on spin–orbit coupling. The calculation is scalar-relativistic, with no spin–orbit coupling, and so has no g shift and no orbital term. It has no vibrations either. Nuclear spins, moments and abundances are from EasySpin's table, after Stone (IAEA INDC(NDS)-0658 and 0650).", "lab_check": "For nuclei other than transition-metal guests' own, the method passed its check against 73 measured couplings of 45 centres: HSE06's median error in a coupling's size was 7%, with 65 within 30%. DD-PBE0's was 7%, r²SCAN's 10% and PBEsol's 19%. HSE06's median error in 16 measured quadrupole couplings' sizes was 8%, and 58 of 71 centres had the point group of their source's model. Signs weren't checked, and many of the measured values were read from abstracts or from others' tables. Another 8 measured centres have no finished calculation.", "known_error": "In tests in HSE06 on a few centres, the largest coupling of the atom with the most spin changed by up to 7% in a cell twice as large (5 centres, in SiC, AlN, Si₃N₄ and HfO₂), by up to 3% with a higher cutoff and finer grids (9 centres), and by under 1% when relaxed further (10). In the first two of those tests, weaker couplings changed by up to 11% and 6%. All of those were at the Γ point. For five more centres in smaller cells of InGaZnO₄, In₂O₃ and ZnO, three of them at a mean-value point, the higher cutoff and finer grids changed none by over 4%. In narrower gaps the spin reaches further, and the errors are larger: for Se⁺ in Si, in PBEsol, 512 sites on a mesh changed the nearest Si's coupling by about 20%, and a weaker one by over a factor of two. Each PAW file was tested on a few small radicals or free ions, against all-electron X2C in PySCF in the same functional, with the coupling's operator by our own code. Each isotope below has VASP's error in a for the worst test with s-like spin, and for the worst with pure p or d spin, whose a comes from polarisation alone, where there was such a test. Those errors are percentages of the all-electron HSE06 value, and a positive one lies on the side away from zero. With p or d spin, much of r²SCAN's and PBEsol's difference from HSE06 in a is this error in the core's treatment, so b and the atoms' spins compare the functionals more fairly. The field gradients weren't tested in that way. Quadrupole couplings of B, Zn, Ga, Ge and In may be somewhat off. Searching 61 defects again, with three times the random moves, found a lower state at 7 of their 183 stable charges (4%).", "definitions": "Couplings are for H = S·A·I, with the state's whole spin S, and include the sign of the isotope's magnetic moment. The isotropic part a is the contact term. The axial part b is half of the dipolar principal value of largest size, so an axial tensor has a + 2b along its axis and a − b across it. At g = 2, 28.0 MHz splits a line by 1 mT. Vzz is the electric field gradient's principal value of largest size, and η is |Vxx − Vyy|/|Vzz|. In the methods other than HSE06, b and Vzz are from the principal values whose axes lie nearest to HSE06's. An atom's spin is the net spin, in electrons, of all the space that is nearer to it than to any other atom, so a vacancy's is shared among its neighbours. The parts by angular momentum are those within its PAW sphere, which misses much of a diffuse orbital and can take in some of a neighbour's. Places are in Å from the defect's middle. They and the axes are in the Cartesian frame of the primitive cell below. A small v is a vacancy.", "notes": ["In the search this charge was never the lowest, at any Fermi level in the gap, so it would be seen only out of equilibrium, as after light or irradiation."], "structure_in_HSE06": {"in_words": "One Y lies on a 7-fold site of La, with 6 O at 2.18 to 2.87 Å and 1 H at 2.47 Å. One H lies between the sites, with 1 O at 1.04 Å. Those two atoms are 2.47 Å apart.", "atoms_as_element_x_y_z_spin": ["Y -0.80 0.46 -0.82 0.14", "H 0.80 -0.46 0.82 0.41", "O 1.69 -0.99 0.90 0.13", "O -2.64 1.53 -1.29 0.00", "O -0.65 -1.73 -1.22 0.01", "O 1.18 1.42 -1.22 0.01", "O -0.73 0.42 -3.08 0.01", "La -0.72 -1.87 2.44 0.06", "La 1.27 1.56 2.45 0.06", "O -2.76 -0.72 0.88 0.02", "O -0.75 2.77 0.89 0.02", "O -0.67 0.39 3.17 0.05", "La 3.28 0.38 -0.66 0.00", "La 1.30 -3.05 -0.66 0.00", "La 3.32 -1.92 2.48 0.01", "O 3.23 0.39 3.11 0.00", "O 1.27 -3.00 3.10 0.00", "O 3.28 -1.90 -1.34 0.00", "La -2.68 1.55 -3.75 0.00", "La -0.68 -1.85 -3.71 0.00", "La 1.27 1.50 -3.71 0.00", "La -4.61 0.40 -0.61 0.00"]}, "spin_on_all_atoms_by_element": {"HSE06": {"H": 0.41, "La": 0.16, "O": 0.29, "Y": 0.14}, "DD-PBE0": {"H": 0.41, "La": 0.16, "O": 0.29, "Y": 0.14}, "r²SCAN": {"H": 0.39, "La": 0.18, "O": 0.29, "Y": 0.14}, "PBEsol": {"H": 0.37, "La": 0.22, "O": 0.28, "Y": 0.13}}, "isotopes": {"⁸⁹Y": {"I": "1/2", "γ/2π_MHz/T": -2.095, "natural_abundance_percent": 100.0, "tests_on_radicals": {"with pure d spin": "none", "with s-like spin": {"all_electron_a_in_HSE06_MHz": -782, "VASP's_error_percent": {"HSE06": 3, "r²SCAN": 4, "PBEsol": 3}}, "VASP's_error_in_b_in_HSE06_percent": 8}}, "¹H": {"I": "1/2", "γ/2π_MHz/T": 42.577, "natural_abundance_percent": 99.9885, "tests_on_radicals": {"with s-like spin": {"all_electron_a_in_HSE06_MHz": 1440, "VASP's_error_percent": {"HSE06": 0, "r²SCAN": 1, "PBEsol": 0}}}}, "¹⁷O": {"I": "5/2", "γ/2π_MHz/T": -5.774, "Q_barn": -0.0256, "natural_abundance_percent": 0.038, "tests_on_radicals": {"with s-like spin": {"all_electron_a_in_HSE06_MHz": -275, "VASP's_error_percent": {"HSE06": 3, "r²SCAN": 15, "PBEsol": 6}}, "with pure p spin": {"all_electron_a_in_HSE06_MHz": -58.8, "VASP's_error_percent": {"HSE06": 5, "r²SCAN": 69, "PBEsol": 19}}, "VASP's_error_in_b_in_HSE06_percent": 2}}, "¹³⁹La": {"I": "7/2", "γ/2π_MHz/T": 6.061, "Q_barn": 0.2, "natural_abundance_percent": 99.91, "tests_on_radicals": {"with pure d spin": "none", "with s-like spin": {"all_electron_a_in_HSE06_MHz": 2920, "VASP's_error_percent": {"HSE06": -8, "r²SCAN": -11, "PBEsol": -17}}, "VASP's_error_in_b_in_HSE06_percent": -2}}}, "about_the_shells": "No symmetry was imposed on the runs. The approximate point group has those of the crystal's operations that keep the nearby atoms within 0.07 Å (0.2 Å in a flexible network, if its bonds match), and the main spins and their couplings within 15%, in HSE06 or on a mesh if one was run. Spins and tensors are averaged over it, since the supercell and its k-point often have less symmetry than the defect. Where they split like nuclei by more than that, the group found is too low. A shell is the nuclei of one element that lie about as far from the defect's middle and whose principal values match within about 5% of the largest, by symmetry or by chance. Its values are their mean, and its place, neighbours and axis are those of one of them. Only the defect's own atoms, those with the most spin and the most strongly coupled are given, and none that lies nearly as close to the defect's image in the next cell. The values are for one frozen structure, whose spin can be gathered on fewer atoms than ESR finds. A real centre that hops or tunnels between like distortions shows their average, and one on another of the host's sites may differ.", "approximate_point_group": "Cs", "shells": [{"nucleus": "⁸⁹Y", "count": 1, "role": "the defect's own", "place_Å": "-0.80 0.46 -0.82", "from_the_nearest_atom_with_the_most_spin_Å": 2.47, "neighbours": "6 O at 2.18 to 2.87 Å and 1 H at 2.47 Å", "spin_on_each_atom": {"HSE06": 0.139, "DD-PBE0": 0.138, "r²SCAN": 0.135, "PBEsol": 0.13}, "spin_in_its_sphere_in_HSE06": {"s": 0.023, "p": 0.065, "d": 0.098, "f": 0.004}, "isotropic_a_MHz": {"HSE06": -110, "DD-PBE0": -110, "r²SCAN": -111, "PBEsol": -106}, "axial_b_MHz": {"HSE06": -8.79, "DD-PBE0": -8.84, "r²SCAN": -9.09, "PBEsol": -7.98}, "principal_values_in_HSE06_MHz": [-128, -102, -101], "axis_of_b_in_HSE06": "0.43 -0.25 0.87"}, {"nucleus": "¹H", "count": 1, "role": "the defect's own and the one with the most spin in HSE06", "place_Å": "0.80 -0.46 0.82", "neighbours": "1 O at 1.04 Å, 1 Y at 2.47 Å and 2 La at 2.63 to 2.64 Å", "spin_on_each_atom": {"HSE06": 0.409, "DD-PBE0": 0.407, "r²SCAN": 0.393, "PBEsol": 0.371}, "spin_in_its_sphere_in_HSE06": {"s": 0.01, "p": 0.022}, "isotropic_a_MHz": {"HSE06": 29.7, "DD-PBE0": 31.6, "r²SCAN": 47.9, "PBEsol": 50.0}, "axial_b_MHz": {"HSE06": 29.1, "DD-PBE0": 28.9, "r²SCAN": 29.2, "PBEsol": 24.0}, "principal_values_in_HSE06_MHz": [88.0, 2.34, -1.22], "axis_of_b_in_HSE06": "0.87 -0.50 0.04"}, {"nucleus": "¹⁷O", "count": 1, "place_Å": "1.69 -0.99 0.90", "from_the_nearest_atom_with_the_most_spin_Å": 1.04, "neighbours": "1 H at 1.04 Å and 5 La at 2.45 to 3.01 Å", "spin_on_each_atom": {"HSE06": 0.131, "DD-PBE0": 0.131, "r²SCAN": 0.13, "PBEsol": 0.114}, "spin_in_its_sphere_in_HSE06": {"s": 0.017, "p": 0.098}, "isotropic_a_MHz": {"HSE06": -155, "DD-PBE0": -154, "r²SCAN": -151, "PBEsol": -137}, "core's_part_of_a_in_HSE06_MHz": 15.1, "axial_b_MHz": {"HSE06": -20.5, "DD-PBE0": -20.4, "r²SCAN": -20.0, "PBEsol": -17.4}, "principal_values_in_HSE06_MHz": [-196, -135, -134], "axis_of_b_in_HSE06": "0.86 -0.50 0.12", "quadrupole_coupling_eQVzz/h_MHz": {"HSE06": -5.99, "DD-PBE0": -5.98, "r²SCAN": -6.13, "PBEsol": -5.8}, "η_in_HSE06": 0.15}, {"nucleus": "¹³⁹La", "count": 2, "place_Å": "1.27 1.56 2.45", "from_the_nearest_atom_with_the_most_spin_Å": 2.64, "neighbours": "7 O at 2.32 to 3.01 Å and 1 H at 2.64 Å", "spin_on_each_atom": {"HSE06": 0.059, "DD-PBE0": 0.06, "r²SCAN": 0.065, "PBEsol": 0.068}, "spin_in_its_sphere_in_HSE06": {"s": 0.002, "p": 0.006, "d": 0.029, "f": 0.009}, "isotropic_a_MHz": {"HSE06": 93.8, "DD-PBE0": 93.3, "r²SCAN": 91.7, "PBEsol": 94.6}, "axial_b_MHz": {"HSE06": 13.4, "DD-PBE0": 13.7, "r²SCAN": 12.6, "PBEsol": 13.1}, "principal_values_in_HSE06_MHz": [121, 80.7, 80.1], "axis_of_b_in_HSE06": "0.26 0.57 0.78"}, {"nucleus": "¹³⁹La", "count": 1, "place_Å": "3.32 -1.92 2.48", "from_the_nearest_atom_with_the_most_spin_Å": 3.35, "neighbours": "7 O at 2.34 to 2.73 Å", "spin_on_each_atom": {"HSE06": 0.013, "DD-PBE0": 0.014, "r²SCAN": 0.016, "PBEsol": 0.018}, "spin_in_its_sphere_in_HSE06": {"s": 0.001, "p": 0.002, "d": 0.006, "f": 0.002}, "isotropic_a_MHz": {"HSE06": 58.6, "DD-PBE0": 58.9, "r²SCAN": 60.6, "PBEsol": 67.7}, "axial_b_MHz": {"HSE06": 5.33, "DD-PBE0": 5.39, "r²SCAN": 5.06, "PBEsol": 5.26}, "principal_values_in_HSE06_MHz": [69.2, 53.7, 52.7], "axis_of_b_in_HSE06": "0.54 -0.31 0.78"}, {"nucleus": "¹³⁹La", "count": 1, "place_Å": "-0.70 0.39 5.53", "from_the_nearest_atom_with_the_most_spin_Å": 5.02, "neighbours": "7 O at 2.36 to 2.75 Å", "spin_on_each_atom": {"HSE06": 0.004, "DD-PBE0": 0.004, "r²SCAN": 0.005, "PBEsol": 0.006}, "spin_in_its_sphere_in_HSE06": {"s": 0.001, "d": 0.002, "f": 0.001}, "isotropic_a_MHz": {"HSE06": 38.2, "DD-PBE0": 38.7, "r²SCAN": 36.5, "PBEsol": 44.7}, "axial_b_MHz": {"HSE06": 0.34, "DD-PBE0": 0.34, "r²SCAN": 0.31, "PBEsol": 0.28}, "principal_values_in_HSE06_MHz": [38.9, 38.0, 37.8], "axis_of_b_in_HSE06": "-0.39 0.22 0.90"}, {"nucleus": "¹⁷O", "count": 1, "place_Å": "-0.67 0.39 3.17", "from_the_nearest_atom_with_the_most_spin_Å": 2.9, "neighbours": "4 La at 2.37 to 2.38 Å", "spin_on_each_atom": {"HSE06": 0.046, "DD-PBE0": 0.046, "r²SCAN": 0.044, "PBEsol": 0.044}, "spin_in_its_sphere_in_HSE06": {"s": 0.001, "p": 0.019}, "isotropic_a_MHz": {"HSE06": -9.1, "DD-PBE0": -8.89, "r²SCAN": -10.6, "PBEsol": -6.17}, "core's_part_of_a_in_HSE06_MHz": 3.23, "axial_b_MHz": {"HSE06": -4.26, "DD-PBE0": -4.29, "r²SCAN": -4.54, "PBEsol": -3.74}, "principal_values_in_HSE06_MHz": [-17.6, -4.85, -4.83], "axis_of_b_in_HSE06": "-0.06 0.03 1.00", "quadrupole_coupling_eQVzz/h_MHz": {"HSE06": 0.39, "DD-PBE0": 0.39, "r²SCAN": 0.38, "PBEsol": 0.3}, "η_in_HSE06": 0.3}, {"nucleus": "¹³⁹La", "count": 2, "place_Å": "-0.68 -1.85 -3.71", "from_the_nearest_atom_with_the_most_spin_Å": 4.96, "neighbours": "7 O at 2.35 to 2.74 Å", "spin_on_each_atom": {"HSE06": 0.002, "DD-PBE0": 0.002, "r²SCAN": 0.002, "PBEsol": 0.003}, "spin_in_its_sphere_in_HSE06": {"d": 0.001}, "isotropic_a_MHz": {"HSE06": 11.2, "DD-PBE0": 11.3, "r²SCAN": 9.84, "PBEsol": 13.0}, "axial_b_MHz": {"HSE06": -0.18, "DD-PBE0": -0.17, "r²SCAN": -0.14, "PBEsol": -0.14}, "principal_values_in_HSE06_MHz": [11.4, 11.2, 10.8], "axis_of_b_in_HSE06": "-0.16 -0.62 0.77"}], "agreement_between_methods": {"about": "Each is against HSE06. The overlap is 1 − Σ|s − s′|/Σ(|s| + |s′|) over all atoms, and is 1 where their spins are the same. The counts and the mean are over the shells above that have a principal value of 5 MHz or more in HSE06, and the mean is of the changes' sizes, in the principal value whose axis lies nearest to that of HSE06's largest. DD-PBE0 has nearly HSE06's share of exact exchange in this host, so their agreement is little test.", "DD-PBE0": {"overlap_of_the_atoms'_spins": 1.0, "shells_with_the_same_sign_of_a": "8 of 8", "same_strongest_shell": true, "mean_change_in_the_largest_principal_value_percent": 1}, "r²SCAN": {"overlap_of_the_atoms'_spins": 0.97, "shells_with_the_same_sign_of_a": "8 of 8", "same_strongest_shell": true, "mean_change_in_the_largest_principal_value_percent": 7}, "PBEsol": {"overlap_of_the_atoms'_spins": 0.93, "shells_with_the_same_sign_of_a": "8 of 8", "same_strongest_shell": true, "mean_change_in_the_largest_principal_value_percent": 12}}, "host_crystal": {"space_group": "P-3m1", "primitive_cell_Å": ["3.9352 0.0000 0.0000", "-1.9676 3.4080 0.0000", "0.0000 0.0000 6.1270"], "supercell_matrix": [[2, 4, 0], [2, -2, 0], [-1, -2, -2]], "nearest_image_Å": 13.6}, "run_times": ["a rough start in PBEsol or PBEsol+U, an HSE06 relaxation, and the couplings in HSE06 and then in the three other methods, in VASP (121 atoms): 7,982 s on 16 vCPUs (Intel Xeon)."]}